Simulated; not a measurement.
{"formula": "C13H13N", "space_group": "P2_1", "property": "orbital make-up of the electronic states", "method": {"name": "r²SCAN+rVV10, with Löwdin's projections of the states", "program": "our DFT code", "known_error": "In our tests on 61 crystals, our DFT code and VASP agreed within 0.05 eV on a centre and 1 point on a share nine times in ten, but another choice of orbitals often changes a share by 10 to 60% of itself, and typically moves a centre by 0.1 eV, or by 0.3 for an early metal's d and 0.7 for a metal's p."}, "notes": ["Our DFT code projects the states on free atoms' orbitals, made orthogonal by Löwdin's method, and our own script averages over energy, so counts and shares are approximate.", "A shell's centre is the mean energy of the middle 80% of its filled states, over all its element's atoms, and its marks are the means around their 10% and 90% points. Its count includes its share of the bonds, so a formally empty shell has one too.", "What a shell has below the lowest energy that is counted, as in the 2s bands of N, O and F, is left out, so its count can be short.", "Energies are from the valence-band top, and states are counted down to −12 eV. A shell may have gaps between its marks, so its centre is a mean and needn't be a level. Weight in a distant band can pull a mark far out, and the centre too.", "The shares of the highest filled and the lowest empty state are means over any states that are degenerate with them. Those within 0.3 eV can differ, since a flatter band nearby can outweigh that state.", "The rest of the states lies in shells that aren't named, such as most elements' outer s, or in no orbital, as between the atoms.", "The remaining notes are on the crystal's structure and ground state.", "In a crystal of molecules, the gap in r²SCAN+rVV10 was typically 35 to 45% narrower than by G₀W₀ in our tests."], "values": {"filled_shells": {"C 2p": {"electrons_per_atom": 2.9, "centre_eV": -4.53, "lower_mark_eV": -9.1, "upper_mark_eV": -1.1}, "H 1s": {"electrons_per_atom": 0.7, "centre_eV": -5.07, "lower_mark_eV": -9.7, "upper_mark_eV": -2.1}, "N 2p": {"electrons_per_atom": 3.6, "centre_eV": -2.94, "lower_mark_eV": -8.7, "upper_mark_eV": -0.3}}, "shares_within_0.3_eV_of_the_valence_band_top_percent": {"C 2p": 76, "N 2p": 18, "H 1s": 3, "the rest": 3}, "shares_within_0.3_eV_of_the_conduction_band_bottom_percent": {"C 2p": 78, "N 2p": 15, "H 1s": 3, "the rest": 4}, "shares_of_the_highest_filled_state_percent": {"C 2p": 83, "N 2p": 15, "H 1s": 1, "the rest": 1}, "shares_of_the_lowest_empty_state_percent": {"C 2p": 78, "N 2p": 15, "H 1s": 4, "the rest": 4}}, "structure": {"cell": {"a": 8.231, "b": 6.277, "c": 8.955, "beta": 100.76}, "sites": [["C", "2a", 0.0121, 0, 0.3917], ["C", "2a", 0.0377, 0.7738, 0.813], ["C", "2a", 0.0679, 0.3258, 0.7159], ["C", "2a", 0.0935, 0.164, 0.3041], ["C", "2a", 0.1493, 0.621, 0.9126], ["C", "2a", 0.1691, 0.4088, 0.8618], ["C", "2a", 0.2816, 0.2798, 0.9522], ["C", "2a", 0.3378, 0.5681, 0.1346], ["C", "2a", 0.3711, 0.3563, 0.0913], ["C", "2a", 0.421, 0.646, 0.2766], ["C", "2a", 0.4321, 0.812, 0.6744], ["C", "2a", 0.4663, 0.0205, 0.63], ["C", "2a", 0.488, 0.2313, 0.189], ["H", "2a", 0.0156, 0.3834, 0.1147], ["H", "2a", 0.0303, 0.7249, 0.2545], ["H", "2a", 0.0809, 0.5781, 0.554], ["H", "2a", 0.1023, 0.9289, 0.4833], ["H", "2a", 0.1165, 0.8709, 0.7535], ["H", "2a", 0.1454, 0.2219, 0.6605], ["H", "2a", 0.1625, 0.283, 0.38], ["H", "2a", 0.182, 0.0832, 0.2461], ["H", "2a", 0.3017, 0.1169, 0.9187], ["H", "2a", 0.3437, 0.7143, 0.5992], ["H", "2a", 0.3938, 0.807, 0.3087], ["H", "2a", 0.4034, 0.0822, 0.5213], ["H", "2a", 0.4883, 0.5704, 0.8456], ["N", "2a", 0.229, 0.6967, 0.0437]], "relaxed_in": "r²SCAN+rVV10", "starting_structure": "a measured one from the Crystallography Open Database"}, "ground_state": {"method": "r²SCAN+rVV10", "program": "our DFT code", "energy_above_hull_meV_per_atom": 121, "magnetic_order": "none"}, "notes_on_the_results": {"notes": ["The remaining notes are on the crystal's structure and ground state.", "Its volume ends 9% smaller than in the measured structure from which it began. The calculation leaves out thermal and zero-point expansion."]}, "run_times": {"this_property": ["Our DFT code, r²SCAN+rVV10 single point with density of states (54 atoms, 36 k-points, 441-point k-mesh for the density of states): 2.2 min on 16 vCPUs (AMD EPYC)."]}}